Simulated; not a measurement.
{"formula": "C8H8O3", "space_group": "Cc", "property": "orbital make-up of the electronic states", "method": {"name": "r²SCAN+rVV10, with Löwdin's projections of the states", "program": "our DFT code", "known_error": "In our tests on 61 crystals, our DFT code and VASP agreed within 0.05 eV on a centre and 1 point on a share nine times in ten, but another choice of orbitals often changes a share by 10 to 60% of itself, and typically moves a centre by 0.1 eV, or by 0.3 for an early metal's d and 0.7 for a metal's p."}, "notes": ["Our DFT code projects the states on free atoms' orbitals, made orthogonal by Löwdin's method, and our own script averages over energy, so counts and shares are approximate.", "A shell's centre is the mean energy of the middle 80% of its filled states, over all its element's atoms, and its marks are the means around their 10% and 90% points. Its count includes its share of the bonds, so a formally empty shell has one too.", "What a shell has below the lowest energy that is counted, as in the 2s bands of N, O and F, is left out, so its count can be short.", "Energies are from the valence-band top, and states are counted down to −12 eV. A shell may have gaps between its marks, so its centre is a mean and needn't be a level. Weight in a distant band can pull a mark far out, and the centre too.", "The shares of the highest filled and the lowest empty state are means over any states that are degenerate with them. Those within 0.3 eV can differ, since a flatter band nearby can outweigh that state.", "The rest of the states lies in shells that aren't named, such as most elements' outer s, or in no orbital, as between the atoms.", "The remaining notes are on the crystal's structure and ground state.", "In a crystal of molecules, the gap in r²SCAN+rVV10 was typically 35 to 45% narrower than by G₀W₀ in our tests."], "values": {"filled_shells": {"C 2p": {"electrons_per_atom": 2.7, "centre_eV": -4.84, "lower_mark_eV": -9.2, "upper_mark_eV": -0.9}, "H 1s": {"electrons_per_atom": 0.6, "centre_eV": -5.61, "lower_mark_eV": -9.7, "upper_mark_eV": -2.7}, "O 2p": {"electrons_per_atom": 4.5, "centre_eV": -4.23, "lower_mark_eV": -8.3, "upper_mark_eV": -1.2}}, "shares_within_0.3_eV_of_the_valence_band_top_percent": {"C 2p": 69, "O 2p": 30, "the rest": 1}, "shares_within_0.3_eV_of_the_conduction_band_bottom_percent": {"C 2p": 72, "O 2p": 23, "H 1s": 1, "the rest": 4}, "shares_of_the_highest_filled_state_percent": {"C 2p": 70, "O 2p": 29, "H 1s": 1, "the rest": 1}, "shares_of_the_lowest_empty_state_percent": {"C 2p": 73, "O 2p": 22, "H 1s": 2, "the rest": 3}}, "structure": {"cell": {"a": 16.994, "b": 7.012, "c": 5.984, "beta": 105.63}, "sites": [["C", "4a", 0, 0.1687, 0], ["C", "4a", 0.0142, 0.3292, 0.4357], ["C", "4a", 0.0752, 0.1768, 0.1609], ["C", "4a", 0.0833, 0.2556, 0.3809], ["C", "4a", 0.1635, 0.2503, 0.5499], ["C", "4a", 0.2403, 0.3152, 0.9329], ["C", "4a", 0.431, 0.2602, 0.5571], ["C", "4a", 0.4384, 0.1787, 0.7757], ["H", "4a", 0.0201, 0.3916, 0.6048], ["H", "4a", 0.1289, 0.1205, 0.1193], ["H", "4a", 0.2276, 0.3775, 0.0854], ["H", "4a", 0.2578, 0.1661, 0.965], ["H", "4a", 0.2886, 0.3944, 0.885], ["H", "4a", 0.3139, 0.2296, 0.4549], ["H", "4a", 0.3847, 0.1213, 0.8171], ["H", "4a", 0.4929, 0.3933, 0.3299], ["O", "4a", 0.1645, 0.329, 0.7535], ["O", "4a", 0.2244, 0.1762, 0.5134], ["O", "4a", 0.3593, 0.2723, 0.3944]], "relaxed_in": "r²SCAN+rVV10", "starting_structure": "a measured one from the Crystallography Open Database"}, "ground_state": {"method": "r²SCAN+rVV10", "program": "our DFT code", "energy_above_hull_meV_per_atom": 190, "magnetic_order": "none"}, "notes_on_the_results": {"notes": ["The remaining notes are on the crystal's structure and ground state.", "Its volume ends 9% smaller than in the measured structure from which it began. The calculation leaves out thermal and zero-point expansion."]}, "run_times": {"this_property": ["Our DFT code, r²SCAN+rVV10 single point with density of states (38 atoms, 80 k-points, 810-point k-mesh for the density of states): 2.3 min on 16 vCPUs (Intel Xeon)."]}}